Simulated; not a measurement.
{"formula": "Hf3Co2In3", "space_group": "P-62m", "property": "relaxed structure and formation energy", "method": {"name": "r²SCAN", "program": "dft", "known_error": "On magnetic metals in our tests, it missed measured formation enthalpies by 0.08 eV per atom and volumes by 2% on average. Its competing phases and elements may have used any of our builds. Put on one zero, their energies agreed within 0.13 meV per atom in nine of ten, but about one magnetic run in fifty ended in another state."}, "notes": ["A learned potential took the relaxation's first steps, and DFT finished it. No distortion of lower symmetry was looked for, except any that an order of spins or orbitals brings, so the crystal may be unstable against one.", "The values with spin–orbit coupling rest on a further run, with no atom moved and the spins started along c. All the others leave it out.", "The hull is built from a list of measured and predicted phases of these elements, in the same method. Most of those were relaxed by a learned potential and then loosely by DFT, which in a few left the potential's cell as it was.", "In our tests the cohesive energies of 22 transition metals missed by 0.4 eV per atom on average, and a compound carries its elements' errors in proportion.", "The states at the Fermi level are averaged over about 0.1 eV.", "The formation energy is relative to hcp Hf, ferromagnetic fcc Co (lower in r²SCAN than its usual form) and tetragonal In.", "Our list of phases has no other structure of this formula, so none was compared.", "r²SCAN puts the magnetic metals Cr, Fe and Co too low in energy beside many of their compounds, so one that has been made can seem unstable, most of all where that element is among its competing phases. In our tests, the formation energies of CoSb, Co₂P, Zr₂Co, HfCo₂, FeGe, FeSi and Cr₃Si lay about 0.1 to 0.2 eV per atom above measured ones, but those of Pt's alloys with Cr or Fe (CrPt₃, FePt, FePt₃ and Fe₃Pt) lay about as far below.", "r²SCAN can give a metal moments that are too large, or that the real one lacks, and can choose the wrong order."], "values": {"formation_energy_eV_per_atom": -0.338, "energy_above_hull_meV_per_atom": 10, "cohesive_energy_eV_per_atom": 4.81, "band_gap_eV": 0.0, "states_at_fermi_level_per_eV_per_atom": 0.47, "unenhanced_sommerfeld_coefficient_mJ_per_K2_per_mol_of_atoms": 1.1, "density_g_per_cm3": 11.16, "volume_Å3_per_atom": 18.56, "magnetic_order": "antiferromagnetic", "kind_of_order_is_decided_in_this_method": true, "net_moment_μB_per_formula_unit": 0.0, "formation_energy_with_spin_orbit_eV_per_atom": -0.343, "band_gap_with_spin_orbit_eV": 0.0, "states_at_fermi_level_with_spin_orbit_per_eV_per_atom": 0.46, "dimensions_of_bonding": 3, "is_polar": false, "nearest_neighbours_Å": {"Hf–Co": 2.71, "Co–In": 2.85}, "neighbours": {"Hf": "4 Co at 2.71 Å, 6 In (2 at 2.96 and 4 at 3.13 Å) and 2 Hf at 3.24 Å", "Co": "6 Hf at 2.71 Å and 3 In at 2.85 Å", "In": "2 Co at 2.85 Å, 4 In (2 at 2.96 and 2 at 3.24 Å) and 6 Hf (2 at 2.96 and 4 at 3.13 Å)"}, "shortest_distances_of_other_pairs_Å": {"Co–Co": 3.24}, "lowest_mixture_of_other_formulas": [{"formula": "Hf4Co2In5", "space_group": "P2/m", "share_of_atoms": 0.786, "formation_energy_eV_per_atom": -0.341, "structure_is_by_analogy": true}, {"formula": "HfCo", "space_group": "Pm-3m", "share_of_atoms": 0.143, "formation_energy_eV_per_atom": -0.412, "structure_is_from": "the Materials Project"}, {"formula": "Co2HfIn", "space_group": "Fm-3m", "share_of_atoms": 0.071, "formation_energy_eV_per_atom": -0.302, "structure_is_from": "the Materials Project"}], "energy_above_that_mixture_meV_per_atom": 10}, "structure": {"cell": {"a": 7.269, "c": 3.244}, "sites": [["Hf", "3f", 0.4238, 0, 0], ["Co", "2d", "1/3", "2/3", 0.5], ["In", "3g", 0.765, 0, 0.5]], "relaxed_in": "r²SCAN", "before_relaxation": {"source": "a calculated one from the Alexandria database", "space_group": "P-62m", "cell": {"a": 7.254, "c": 3.278}, "sites": [["Hf", "3f", 0.4253, 0, 0], ["Co", "2d", "1/3", "2/3", 0.5], ["In", "3g", 0.7644, 0, 0.5]]}}, "notes_on_the_results": {"notes": ["The relaxed crystal is itself among the listed phases, one from Alexandria."]}, "run_times": {"relaxation_and_ground_state": ["The learned potential PET-OMat, first guess at the structure, which DFT may not use (8 atoms): 8 s on 4 vCPUs (AMD EPYC).", "r²SCAN single point, 5 runs (spin-polarised): from 15 s (8 atoms, 432 k-points, light settings) to 2.3 min (16 atoms, 216 k-points, light settings) on 4 vCPUs, summing to 5.9 min.", "r²SCAN relaxation, 2 runs (8 atoms, spin-polarised, 4 steps): 64 s (300 k-points) and 98 s (735 k-points) on 4 vCPUs (Intel Xeon).", "r²SCAN single point, 4 runs (8 atoms): from 18 s (432 k-points, light settings) to 57 s (735 k-points, spin-polarised) on 4 vCPUs (AMD EPYC), summing to 2.3 min.", "r²SCAN single point, 7 runs (spin-polarised): from 20 s (8 atoms, 735 k-points) to 52 s (32 atoms, 108 k-points, light settings) on 16 vCPUs (AMD EPYC), summing to 4.1 min.", "r²SCAN relaxation, 4 runs (8 atoms, spin-polarised): from 18 s (300 k-points, 5 steps) to 26 s (735 k-points, 4 steps) on 16 vCPUs (AMD EPYC), summing to 86 s.", "r²SCAN single point with band energies (8 atoms, 735 k-points, bands at 181 k-points, spin-polarised): 29 s on 16 vCPUs (AMD EPYC).", "r²SCAN single point with density of states (8 atoms, 144 k-points, 1,152-point k-mesh for the density of states, spin-polarised): 18 s on 16 vCPUs (AMD EPYC).", "r²SCAN+SOC single point with density of states (8 atoms, 144 k-points, 1,152-point k-mesh for the density of states): 40 s on 16 vCPUs (AMD EPYC).", "Together these used 2.6 vCPU-hours."]}}